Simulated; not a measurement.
{"formula": "NaMnO2", "space_group": "Pmmn", "property": "electric field gradients and quadrupole couplings", "method": {"name": "r²SCAN+U (U = 1.7 eV on Mn)", "program": "dft", "known_error": "In our tests on 74 crystals, none a known magnet or with a U, 83 quadrupole couplings lay typically 10% from the measured ones, but small ones can be far off, and in four salts with nearly degenerate d orbitals Fe's Mössbauer splittings were mostly 1.6 to 3 times too large."}, "notes": ["The gradients are for atoms at rest. Vzz is the tensor's principal value of largest size. A coupling is the size of eQVzz/h, for the isotope's tabulated quadrupole moment Q (Stone, IAEA, INDC(NDS)-0833, 2021). A site's number counts its element's sites in the structure's order.", "The gradients are those of the magnetic state, whose order, uneven filling of the orbitals or slight distortion can give a site a gradient or an asymmetry that the structure's symmetry forbids. Where it makes a site's atoms differ, the largest is given. An NQR line leaves out the hyperfine field of that order, which would split it.", "The remaining notes are on the crystal's structure and ground state.", "In our tests on oxides, the gap in r²SCAN with a U missed measured ones by 0.5 eV on average, and was about as often too wide as too narrow.", "r²SCAN+U can choose the wrong magnetic order, or give one to a crystal that really has none."], "caution": "Some of these results are doubtful; see the notes after them.", "structure": {"origin_choice": 2, "cell": {"a": 2.865, "b": 4.772, "c": 6.306}, "sites": [["Na", "2a", 0.25, 0.25, 0.122], ["Mn", "2a", 0.25, 0.25, 0.6238], ["O", "2b", 0.25, 0.75, 0.1727], ["O", "2b", 0.25, 0.75, 0.5839]], "relaxed_in": "r²SCAN+U (U = 1.7 eV on Mn)", "starting_structure": "a measured one from the Crystallography Open Database"}, "values": {"sites": {"Na": {"Vzz_1e21_V_per_m2": 0.96, "asymmetry": 0.91, "Vzz_axis": "along a", "isotope": "23Na", "quadrupole_coupling_size_MHz": 2.42, "highest_NQR_line_MHz": 1.37}, "Mn": {"Vzz_1e21_V_per_m2": -2.87, "asymmetry": 0.69, "isotope": "55Mn", "quadrupole_coupling_size_MHz": 22.9, "highest_NQR_line_MHz": 6.37}, "O1": {"Vzz_1e21_V_per_m2": -4.13, "asymmetry": 0.66, "isotope": "17O", "quadrupole_coupling_size_MHz": 2.55, "highest_NQR_line_MHz": 0.715}, "O2": {"Vzz_1e21_V_per_m2": 1.29, "asymmetry": 0.88, "isotope": "17O", "quadrupole_coupling_size_MHz": 0.8, "highest_NQR_line_MHz": 0.216}}}, "ground_state": {"method": "r²SCAN+U", "program": "dft", "energy_above_hull_meV_per_atom": 0, "magnetic_order": "antiferromagnetic"}, "notes_on_the_results": {"notes": ["Where the asymmetry is near 1, Vzz's sign and axis say little.", "The remaining notes are on the crystal's structure and ground state.", "The electrons with a U may settle in several states, and this is the lowest that a search found in this cell."]}, "run_times": {"this_property": ["r²SCAN+U single point with electric field gradients (16 atoms, 216 k-points, spin-polarised): 25 s on 16 vCPUs (AMD EPYC)."]}}